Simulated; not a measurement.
{"formula": "Cs4Ni3O6", "space_group": "P-1", "property": "band gap", "method": {"name": "HSE06, without phonons or spin–orbit coupling", "program": "dft", "known_error": "In our tests on 44 magnetic insulators of 3d metals, HSE06 missed the measured gap, mostly an edge of absorption, by 0.7 eV on average, and was usually too wide."}, "notes": ["The least direct gap is taken within one spin.", "HSE06's band edges were sought on its k-mesh, at points where the ground state's bands lie at or near their edges, and where its own levels pointed to a narrower gap. So a place that symmetry doesn't fix is usually taken from those bands, and is only rough.", "Coordinates of k are in the reciprocal axes of the conventional cell.", "The remaining notes are on the crystal's structure and ground state.", "r²SCAN+U can choose the wrong magnetic order, or give one to a crystal that really has none.", "With a U, an order of the d orbitals can distort a crystal far more than it really does."], "caution": "The crystal's structure or ground state is in some doubt; see the notes after the results.", "values": {"band_gap_eV": 2.03, "gap_type": "indirect", "valence_top_at": "zone-boundary point k = (0, 0, 0.5)", "conduction_bottom_at": "near k = (−0.29, 0.38, 0.05)", "least_direct_gap_eV": 2.15, "least_direct_gap_at": "zone-boundary point k = (0, 0, 0.5)", "sizes_of_the_largest_moments_within_atomic_spheres_μB": {"Ni": 0.81, "O": 0.11}}, "structure": {"cell": {"a": 6.01, "b": 6.039, "c": 7.956, "alpha": 88.97, "beta": 89.71, "gamma": 64.97}, "sites": [["Cs", "2i", 0.3181, 0.3176, 0.3763], ["Cs", "2i", 0.3384, 0.3444, 0.888], ["Ni", "1a", 0, 0, 0], ["Ni", "2i", 0.0242, 0.0302, 0.6695], ["O", "2i", 0.1381, 0.7514, 0.1625], ["O", "2i", 0.1849, 0.8094, 0.498], ["O", "2i", 0.2355, 0.8671, 0.8332]], "relaxed_in": "r²SCAN+U (U = 2.4 eV on Ni)", "starting_structure": "a calculated one, made by putting other elements into a structure from the Materials Project or the Crystallography Open Database and relaxing it with the learned potential PET-OMat"}, "ground_state": {"method": "r²SCAN+U", "program": "dft", "energy_above_hull_meV_per_atom": 0, "band_gap_eV": 0.81, "magnetic_order": "ferromagnetic"}, "notes_on_the_results": {"notes": ["Both edges belong to the minority spin.", "The remaining notes are on the crystal's structure and ground state.", "The crystal's relaxation moved far from the starting structure.", "The crystal's relaxation began in space group C2/m with 13 atoms in the primitive cell, and didn't keep that symmetry."]}, "run_times": {"this_property": ["HSE06 single point with band energies (13 atoms, 32 k-points, bands at 5 k-points, spin-polarised): 51 s on 16 vCPUs (AMD EPYC)."]}}